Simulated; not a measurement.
{"formula": "Ca2MgIrO6", "space_group": "P2_1/c", "property": "altermagnetism and spin splitting", "method": {"name": "r²SCAN", "program": "dft", "known_error": "Its classing of a given order agreed with a second analysis for all 137 antiferromagnets in our tests, so it is as sure as the calculated order and structure."}, "notes": ["These values belong to the calculated collinear order, which may well not be the real one, and another order would have others.", "The values leave out spin–orbit coupling.", "The remaining notes are on the crystal's structure and ground state.", "The ground state's band edges weren't searched for again with spin–orbit coupling, so its gap with that may be too wide. The ground state's two gaps alone don't show whether spin–orbit coupling has inverted the bands.", "The magnetic orders were compared without spin–orbit coupling, which is strong on Ir, and can change which is lowest.", "r²SCAN can choose the wrong magnetic order, or give one to a crystal that really has none."], "caution": "Some of these results are doubtful; see the notes after them.", "values": {"is_altermagnet": false, "largest_spin_moment_within_a_sphere_μB": 1.13, "best_other_order_less_best_altermagnet_meV_per_magnetic_atom": -0.3}, "structure": {"cell": {"a": 5.384, "b": 5.546, "c": 9.377, "beta": 125.02}, "sites": [["Ca", "4e", 0.2614, 0.0548, 0.7486], ["Mg", "2a", 0, 0, 0], ["Ir", "2d", 0.5, 0, 0.5], ["O", "4e", 0.1688, 0.0263, 0.258], ["O", "4e", 0.2554, 0.6961, 0.0445], ["O", "4e", 0.3565, 0.214, 0.0487]], "relaxed_in": "r²SCAN", "starting_structure": "a calculated one from the Alexandria database"}, "ground_state": {"method": "r²SCAN", "program": "dft", "energy_above_hull_meV_per_atom": 0, "magnetic_order": "antiferromagnetic"}, "notes_on_the_results": {"notes": ["In the calculated order, spins are opposed in all of the Ir–Ir pairs at 5.38 Å and in half at 5.45 Å. The real crystal's pattern can be another.", "It isn't an altermagnet, since a translation takes one spin's atoms to the other's, which makes the two spins' bands the same at every k-point. Of the orders that were searched, the best altermagnet lies within 1 meV per Ir of it, which is too close to rank. That compares the best order of each sort on the structure and k-points of the search's rougher runs, and so leaves out what each gains by relaxing. The two oppose about the same shares of the near pairs of spins, so a list of orders by those shares may show them as one.", "The remaining notes are on the crystal's structure and ground state.", "Without a U, the gap in r²SCAN of a compound with moments on an open d shell can be several times too narrow."]}}